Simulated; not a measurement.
{"formula": "Ba4GeP4", "space_group": "P4_2/nmc", "property": "orbital make-up of the electronic states", "method": {"name": "r²SCAN+rVV10, with Löwdin's projections of the states", "program": "our DFT code", "known_error": "In our tests on 61 crystals, our DFT code and VASP agreed within 0.05 eV on a centre and 1 point on a share nine times in ten, but another choice of orbitals often changes a share by 10 to 60% of itself, and typically moves a centre by 0.1 eV, or by 0.3 for an early metal's d and 0.7 for a metal's p."}, "notes": ["Our DFT code projects the states on free atoms' orbitals, made orthogonal by Löwdin's method, and our own script averages over energy, so counts and shares are approximate.", "A shell's centre is the mean energy of the middle 80% of its filled states, over all its element's atoms, and its marks are the means around their 10% and 90% points. Its count includes its share of the bonds, so a formally empty shell has one too.", "Energies are from the valence-band top, and states are counted down to −17 eV. A shell may have gaps between its marks, so its centre is a mean and needn't be a level. Weight in a distant band can pull a mark far out, and the centre too.", "The shares of the highest filled and the lowest empty state are means over any states that are degenerate with them. Those within 0.3 eV can differ, since a flatter band nearby can outweigh that state.", "The rest of the states lies in shells that aren't named, such as most elements' outer s, or in no orbital, as between the atoms. Most metals' empty p shells aren't projected on, so their neighbours' counts and shares take in part of that weight.", "The empty d shell of Ba is projected on for the shares, and not for the counts.", "The d shell of Ba is wide enough to take in part of the neighbours' states, so its weight in the filled states can be too high.", "These states are calculated without spin–orbit coupling, which would split Ba 5p."], "caution": "The crystal's structure or ground state is in some doubt; see the notes after the results.", "values": {"filled_shells": {"Ba 5p": {"electrons_per_atom": 6.0, "centre_eV": -13.1, "lower_mark_eV": -13.5, "upper_mark_eV": -12.3}, "Ge 4s": {"electrons_per_atom": 1.3, "centre_eV": -9.45, "lower_mark_eV": -13.3, "upper_mark_eV": -6.1}, "Ge 4p": {"electrons_per_atom": 2.6, "centre_eV": null, "lower_mark_eV": null, "upper_mark_eV": -2.8}, "P 3p": {"electrons_per_atom": 4.6, "centre_eV": -1.41, "lower_mark_eV": -4.1, "upper_mark_eV": -0.4}}, "shares_within_0.3_eV_of_the_valence_band_top_percent": {"P 3p": 83, "Ba 5d": 12, "the rest": 5}, "shares_within_0.3_eV_of_the_conduction_band_bottom_percent": {"Ba 5d": 65, "P 3p": 19, "Ge 4s": 4, "Ge 4p": 2, "the rest": 10}, "shares_of_the_highest_filled_state_percent": {"P 3p": 86, "Ba 5d": 9, "the rest": 5}, "shares_of_the_lowest_empty_state_percent": {"Ba 5d": 63, "P 3p": 18, "Ge 4s": 4, "Ge 4p": 2, "the rest": 13}}, "structure": {"origin_choice": 2, "cell": {"a": 9.17, "c": 6.686}, "sites": [["Ba", "8g", 0.25, 0.019, 0.5682], ["Ge", "2a", 0.75, 0.25, 0.75], ["P", "8g", 0.25, 0.5322, 0.0547]], "relaxed_in": "r²SCAN+rVV10", "starting_structure": "a calculated one from the Alexandria database"}, "ground_state": {"method": "r²SCAN+rVV10", "program": "our DFT code", "energy_above_hull_meV_per_atom": 31, "magnetic_order": "none"}, "notes_on_the_results": {"notes": ["Part of Ge 4p lies far down, among the s bands, which pull its lower mark down to −10.4 eV, and can pull its centre too, which comes out at −5.08 eV, so neither is given as a value.", "The highest energy at which Ba 5p holds most of the states is −12.80 eV, and the next band begins 1.50 eV above that.", "The remaining notes are on the crystal's structure and ground state.", "The crystal lies 31 meV per atom above another structure of this formula, one from the Materials Project in space group P-43n.", "At its size, the gap in r²SCAN+rVV10 is typically 20 to 40% too narrow, by our tests, and can be under half the real one."]}, "run_times": {"this_property": ["Our DFT code, r²SCAN+rVV10 single point with density of states, 2 runs (18 atoms, 80 k-points, 324-point k-mesh for the density of states): 31 to 33 s each on 16 vCPUs (AMD EPYC).", "Of these, the runs added for the analysis of the shells (methods run: r²SCAN+rVV10) used 8.3 vCPU-minutes.", "Of these, the runs added for the analysis of the band edges (methods run: r²SCAN+rVV10) used 8.8 vCPU-minutes.", "A calculation may also rest on runs that weren't added for it."]}}